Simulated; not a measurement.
{"formula": "CoPaON", "space_group": "P4/mmm", "property": "relaxed structure and formation energy", "method": {"name": "r²SCAN", "program": "dft", "known_error": "On compounds of Pa to Cm in our tests, with or without rVV10, it missed over 50 measured formation enthalpies by 0.07 to 0.08 eV per atom and 147 volumes by 2.2% on average. Its competing phases and elements may have used any of our builds. Put on one zero, their energies agreed within 0.13 meV per atom in nine of ten, but about one magnetic run in fifty ended in another state."}, "notes": ["A learned potential took the relaxation's first steps, and DFT finished it. No distortion of lower symmetry was looked for, except any that an order of spins or orbitals brings, so the crystal may be unstable against one.", "The values with spin–orbit coupling rest on a further run, with no atom moved and the spins started along c. All the others leave it out. With Pa to Cm we haven't tested the coupling's effect on the formation energy against measurement, and it can differ much between functionals and between programs.", "The hull is built from a list of measured and predicted phases of these elements, in the same method. Most of those were relaxed by a learned potential and then loosely by DFT, which in a few left the potential's cell as it was.", "In our tests the cohesive energies of 22 transition metals missed by 0.4 eV per atom on average, and a compound carries its elements' errors in proportion.", "In our tests the cohesive energies of Th to Cm missed by up to 1 eV per atom.", "The states at the Fermi level are averaged over about 0.1 eV.", "Our list of phases has no other structure of this formula, so none was compared.", "Few compounds of Pa have been made, so a missing competing phase is likelier than usual.", "Protactinium has no stable isotope, so this crystal is radioactive.", "DFT can miss strong correlation in the 5f bands of protactinium, so the real states at the Fermi level may be quite different.", "r²SCAN can give a metal moments that are too large, or that the real one lacks, and can choose the wrong order."], "values": {"formation_energy_eV_per_atom": -1.573, "energy_above_hull_meV_per_atom": 692, "cohesive_energy_eV_per_atom": 6.26, "band_gap_eV": 0.0, "states_at_fermi_level_per_eV_per_atom": 0.55, "unenhanced_sommerfeld_coefficient_mJ_per_K2_per_mol_of_atoms": 1.3, "density_g_per_cm3": 10.4, "volume_Å3_per_atom": 12.77, "magnetic_order": "antiferromagnetic", "kind_of_order_is_decided_in_this_method": true, "net_moment_μB_per_formula_unit": 0.0, "formation_energy_with_spin_orbit_eV_per_atom": -1.589, "band_gap_with_spin_orbit_eV": 0.0, "states_at_fermi_level_with_spin_orbit_per_eV_per_atom": 0.59, "dimensions_of_bonding": 3, "is_polar": false, "nearest_neighbours_Å": {"Co–N": 2.21, "Pa–O": 2.21}, "neighbours": {"Co": "2 N at 2.21 Å and 4 O at 2.41 Å [CoN₂O₄ octahedron]", "Pa": "2 O at 2.21 Å and 4 N at 2.41 Å [PaO₂N₄ octahedron]", "O": "2 Pa at 2.21 Å and 4 Co at 2.41 Å", "N": "2 Co at 2.21 Å and 4 Pa at 2.41 Å"}, "shortest_distances_of_other_pairs_Å": {"Co–Pa": 3.27, "Co–Co": 3.4, "Pa–Pa": 3.4}, "lowest_mixture_of_other_formulas": [{"formula": "PaON", "space_group": "Pnma", "share_of_atoms": 0.75, "formation_energy_eV_per_atom": -3.02, "structure_is_from": "Alexandria"}, {"formula": "Co", "share_of_atoms": 0.25}], "energy_above_that_mixture_meV_per_atom": 692}, "structure": {"cell": {"a": 3.401, "c": 4.416}, "sites": [["Co", "1a", 0, 0, 0], ["Pa", "1d", 0.5, 0.5, 0.5], ["O", "1c", 0.5, 0.5, 0], ["N", "1b", 0, 0, 0.5]], "relaxed_in": "r²SCAN", "before_relaxation": {"source": "a calculated one from the Open Quantum Materials Database", "space_group": "P4/mmm", "cell": {"a": 3.415, "c": 4.476}, "sites": [["Co", "1a", 0, 0, 0], ["Pa", "1d", 0.5, 0.5, 0.5], ["O", "1c", 0.5, 0.5, 0], ["N", "1b", 0, 0, 0.5]]}}, "notes_on_the_results": {"notes": ["Through its 4 O and 2 N, Co shares edges with 4 Co and 8 Pa, and corners with 6 Co (Co–N/O–Co 180°). Through its 2 O and 4 N, Pa shares edges with 8 Co and 4 Pa, and corners with 6 Pa (Pa–O/N–Pa 180°).", "The formation energy is relative to ferromagnetic fcc Co (lower in r²SCAN than its usual form), tetragonal Pa, O₂ molecules and N₂ molecules."]}, "run_times": {"relaxation_and_ground_state": ["The learned potential PET-OMat, first guess at the structure, which DFT may not use (4 atoms): 8 s on 4 vCPUs (Intel Xeon).", "r²SCAN single point, 16 runs: from 5 s (4 atoms, 600 k-points, light settings) to 19 s (8 atoms, 300 k-points, spin-polarised, light settings) on 4 vCPUs (Intel Xeon), summing to 2.9 min.", "r²SCAN single point, 4 runs (spin-polarised): from 13 s (16 atoms, 150 k-points, light settings) to 58 s (16 atoms, 1,024 k-points) on 16 vCPUs (Intel Xeon), summing to 2.1 min.", "r²SCAN relaxation (4 atoms, 720 k-points, spin-polarised, 5 steps): 20 s on 4 vCPUs (Intel Xeon).", "r²SCAN relaxation, 7 runs (spin-polarised): from 10 s (8 atoms, 384 k-points, 4 steps) to 88 s (16 atoms, 1,024 k-points, 4 steps) on 16 vCPUs (Intel Xeon), summing to 4.1 min.", "r²SCAN single point with band energies (8 atoms, 2,048 k-points, bands at 352 k-points, spin-polarised): 36 s on 16 vCPUs (Intel Xeon).", "r²SCAN single point with density of states (8 atoms, 216 k-points, 1,728-point k-mesh for the density of states, spin-polarised): 12 s on 16 vCPUs (AMD EPYC).", "r²SCAN+SOC single point with density of states (8 atoms, 216 k-points, 1,728-point k-mesh for the density of states): 51 s on 16 vCPUs (Intel Xeon).", "Together these used 2.3 vCPU-hours."]}}